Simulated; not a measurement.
{"formula": "RbGaH2AsO4F3", "space_group": "C2/c", "property": "Seebeck coefficient against doping and temperature", "of": {"carriers": "holes"}, "method": {"name": "Boltzmann equation at a constant relaxation time, on HSE06's bands with spin–orbit coupling, as our own script fitted them to its levels and r²SCAN's", "program": "The DFT code and BoltzTraP2 26.3.1", "known_error": "In our only tests with gaps over 1 eV in r²SCAN, on three oxides and TiCoSb, whose gaps reach 2.2 eV, it fell short of all 14 measured coefficients, typically by a third."}, "notes": ["BoltzTraP2 interpolated the bands from 107 k-points that symmetry leaves distinct, and misses further points near the edges by about 2 meV.", "Each mass is that of one parabolic band with as many holes and the same conductivity or Seebeck coefficient.", "The values without an axis are for grains of all orientations side by side. In so low a symmetry the axes are the conductivity's principal ones, which are found anew at each doping and temperature.", "While one sign of carrier conducts, the coefficient depends on how the relaxation time changes with energy, and not on its length. The second set of values has scattering in proportion to the density of states, which in doped crystals missed measurements by more, nearly always falling short, and sometimes had the wrong sign.", "Doping only moves the Fermi level in the static crystal's bands, which is crude at 10²¹ per cm³. Phonon drag and polarons are left out, and whether the crystal can be so doped or so heated isn't calculated.", "The remaining notes are on the crystal's structure and ground state.", "The gap in r²SCAN is typically 20 to 30% too narrow, by our tests."], "caution": "Some of these results are doubtful; see the notes after them.", "structure": {"cell": {"a": 11.887, "b": 8.628, "c": 7.281, "beta": 120.76}, "sites": [["Rb", "4c", 0.25, 0.25, 0], ["Ga", "4a", 0, 0, 0], ["H", "8f", 0.2014, 0.4123, 0.4188], ["As", "4e", 0, 0.3022, 0.25], ["O", "8f", 0.0645, 0.2001, 0.132], ["O", "8f", 0.1214, 0.4236, 0.4286], ["F", "4e", 0, 0.9173, 0.25], ["F", "8f", 0.1735, 0.0661, 0.6095]], "relaxed_in": "r²SCAN", "starting_structure": "a calculated one from the Materials Cloud three-dimensional crystals database, as copied in the data set Massive Atomic Diversity"}, "values": {"net_doping_per_cm3": [1e+18, 1e+19, 1e+20, 1e+21], "seebeck_coefficient_microvolt_per_K": {"300 K": [784, 586, 387, 189], "600 K": [838, 640, 442, 243], "900 K": [869, 671, 473, 274]}, "seebeck_coefficient_with_scattering_by_density_of_states_microvolt_per_K": {"300 K": [751, 552, 355, 164], "600 K": [833, 635, 437, 242], "900 K": [881, 682, 484, 288]}, "seebeck_coefficient_by_axis_microvolt_per_K": {"best conducting": {"300 K": [787, 589, 390, 193], "600 K": [848, 650, 451, 254], "900 K": [879, 681, 482, 284]}, "second": {"300 K": [791, 593, 394, 197], "600 K": [838, 639, 441, 241], "900 K": [866, 667, 469, 270]}, "third": {"300 K": [771, 572, 374, 174], "600 K": [822, 624, 425, 226], "900 K": [854, 656, 458, 259]}}, "conductivity_over_relaxation_time_1e18_per_ohm_m_s": {"300 K": [0.0018, 0.018, 0.18, 1.6], "600 K": [0.0011, 0.011, 0.11, 1.0], "900 K": [0.00083, 0.0083, 0.082, 0.79]}, "conductivity_over_relaxation_time_by_axis_1e18_per_ohm_m_s": {"best conducting": {"300 K": [0.0023, 0.023, 0.22, 2.0], "600 K": [0.0014, 0.014, 0.14, 1.3], "900 K": [0.0011, 0.011, 0.11, 1.1]}, "second": {"300 K": [0.0018, 0.018, 0.17, 1.6], "600 K": [0.0011, 0.011, 0.11, 1.0], "900 K": [0.00081, 0.0081, 0.08, 0.77]}, "third": {"300 K": [0.0015, 0.015, 0.15, 1.3], "600 K": [0.00078, 0.0078, 0.077, 0.71], "900 K": [0.00054, 0.0054, 0.054, 0.51]}}, "fermi_level_below_the_valence_band_top_eV": {"300 K": [-0.19, -0.13, -0.07, 0.0], "600 K": [-0.43, -0.31, -0.19, -0.06], "900 K": [-0.68, -0.5, -0.32, -0.13]}, "conductivity_mass_in_electron_masses": {"300 K": [15, 15, 16, 17], "600 K": [26, 26, 26, 27], "900 K": [34, 34, 34, 36]}, "seebeck_mass_in_electron_masses": {"300 K": [9.5, 9.5, 9.4, 8.7], "600 K": [7.2, 7.2, 7.2, 6.9], "900 K": [6.1, 6.1, 6.1, 5.9]}, "highest_power_factor_over_relaxation_time_1e10_W_per_m_K2_s": {"300 K": 5.9, "600 K": 6.1, "900 K": 5.9}, "doping_at_that_power_factor_per_cm3": {"300 K": 1e+21, "600 K": 1e+21, "900 K": 1e+21}, "seebeck_coefficient_at_that_power_factor_microvolt_per_K": {"300 K": 193, "600 K": 243, "900 K": 274}, "gap_of_these_bands_eV": 6.6}, "ground_state": {"method": "r²SCAN", "program": "dft", "energy_above_hull_meV_per_atom": 0, "magnetic_order": "none"}, "notes_on_the_results": {"notes": ["The holes are so heavy that they may hop rather than move in bands, which the calculation assumes.", "The bands are r²SCAN's, corrected by a fit to HSE06's own levels at 37 k-points. Near the edges the fit misses a point that is left out of it by about 4 meV, on average.", "The bands have a gap of 6.60 eV, against a gap of 5.30 eV in r²SCAN with spin–orbit coupling.", "Within 0.3 eV of their top, the valence bands have maxima at the zone-boundary point k = (0.5, 0.5, 0) (2 valleys), at the zone-boundary point k = (1, 0, −0.5) (one valley, 0.04 eV lower), at a point near k = (0.67, 0, −0.47) (2 valleys, 0.12 eV lower), at the zone-boundary point k = (1, 0, 0) (one valley, 0.18 eV lower) and further off at other points. Here k is in the reciprocal axes of the conventional cell. Valleys with a barrier of under 15 meV between them count as one.", "The highest power factor is sought among the dopings of 10¹⁷ to 10²¹ per cm³ that give the coefficient the carriers' own sign, and leave the Fermi level within 0.5 eV of the gap. At 600 and 900 K it is still rising at one of those limits."]}, "run_times": {"this_property": ["r²SCAN+SOC single point with band energies, 4 runs (24 atoms, 36 k-points): from 15 s (bands at 7 k-points) to 50 s (bands at 82 k-points) on 16 vCPUs (AMD EPYC), summing to 2.0 min.", "Gaussian-process model of a hybrid's correction to the bands, 3 runs: 1 to 2 s each on 4 vCPUs (AMD EPYC), summing to 5 s.", "HSE06+SOC single point with band energies, 3 runs (24 atoms, 16 k-points, light settings): from 65 s (bands at 9 k-points) to 1.7 min (bands at 12 k-points) on 32 vCPUs, summing to 4.4 min.", "BoltzTraP2, band interpolation and Boltzmann transport (24 atoms, 13 bands, 107 irreducible k-points): 4 s on 4 vCPUs (AMD EPYC).", "BoltzTraP2, band interpolation and search for valleys (24 atoms, 13 bands, 107 irreducible k-points): 3 s on 4 vCPUs (AMD EPYC).", "Together these used 2.9 vCPU-hours."]}}